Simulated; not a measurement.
{"formula": "PbIn2UCl8", "space_group": "P2/m", "property": "refractive index and optical absorption", "method": {"name": "r²SCAN+rVV10 by independent particles, moved to HSE06's gap, without excitons, local fields, phonons or spin–orbit coupling", "program": "dft", "known_error": "We have no test on magnets, and in our tests on 54 other crystals with direct gaps over 1.2 eV, it missed the refractive index measured below the gap by 3% on average."}, "notes": ["Spin–orbit coupling, which is left out, splits a partly filled f shell, and may change the gap and this spectrum markedly.", "The onsets share the error of HSE06's gap. We have no test on such magnets, and in our tests on four magnetic dioxides of actinides HSE06 missed the measured gap by 0.3 eV on average.", "Coordinates of k are in the reciprocal axes of the conventional cell.", "The remaining notes are on the crystal's structure and ground state.", "A partly filled 5f shell has several states in r²SCAN, and a calculation can end in one that is up to 0.1 eV per atom above the lowest, with another gap and another ranking of the magnetic orders. In our tests against measurement, r²SCAN bound uranium's fluorides and chlorides too strongly, by 0.06 to 0.24 eV per atom, and most at its highest valences.", "The ground state's moments on uranium are the spins alone, without the orbital moments that spin–orbit coupling brings. The real moments on uranium, and their order, may be quite different, or they may vanish.", "r²SCAN puts the filled 5f levels of uranium too high and the empty ones too low, so the real gap may be much wider than r²SCAN's, as it was by 1.5 to 2 eV in our tests of three dioxides.", "With spin–orbit coupling a gap in r²SCAN+rVV10 is usually too narrow, so it needn't be nearer the real one than the gap without.", "r²SCAN+rVV10 can choose the wrong magnetic order, or give one to a crystal that really has none."], "caution": "The crystal's structure or ground state is in some doubt; see the notes after the results.", "values": {"refractive_index_at_long_wavelengths": 1.96, "electronic_permittivity": 3.86, "refractive_index_at_589_nm": 2.06, "refractive_index_at_589_nm_by_polarisation": {"at 27° from c": 1.93, "along b": 2.05, "at 39° from a": 2.18}, "birefringence_at_long_wavelengths": 0.175, "birefringence_at_589_nm": 0.253, "abbe_number": null, "onset_of_direct_absorption_at_1_per_μm_eV": 2.41, "onset_above_band_gap_eV": 0.06, "onset_of_direct_absorption_at_10_per_μm_eV": 4.72, "direct_absorption_at_589_nm_per_μm": 0, "efficiency_of_an_ideal_solar_cell_0.5_μm_thick_by_direct_absorption_percent": 11.4}, "structure": {"cell": {"a": 7.516, "b": 8.841, "c": 5.73, "beta": 101.75}, "sites": [["Pb", "1a", 0, 0, 0], ["In", "2l", 0.5, 0.241, 0.5], ["U", "1b", 0, 0.5, 0], ["Cl", "2m", 0.2307, 0, 0.4614], ["Cl", "2n", 0.1981, 0.5, 0.4223], ["Cl", "4o", 0.2209, 0.2713, 0.9342]], "relaxed_in": "r²SCAN+rVV10", "starting_structure": "a calculated one from the Alexandria database"}, "ground_state": {"method": "r²SCAN+rVV10", "program": "dft", "energy_above_hull_meV_per_atom": 96, "magnetic_order": "ferromagnetic", "kind_of_order_is_decided_in_this_method": false}, "notes_on_the_results": {"notes": ["Every transition is moved up by 1.33 eV, which makes the least direct gap 2.37 eV, as in HSE06. The band gap in HSE06 is 2.34 eV, and without phonons nothing is absorbed between the two.", "The transition across r²SCAN+rVV10's least direct gap, at the zone-boundary point k = (0.5, 0.5, −0.5), is forbidden or nearly so: its Kane energy 2|p|²/m is under 0.01 eV. The first transition at that point whose mean Kane energy is 1 eV or more lies 2.31 eV higher.", "Some polarisation reaches 1 per μm at 2.38 eV, and at 2.79 eV all of them do, a spread of 0.40 eV. The first polarisation lies nearly perpendicular to the bc plane and the last at 23° from c, 75° apart. In between, the strongest absorption falls back to 0.35 per μm, at 2.56 eV.", "Up to 9 eV, the mean ε₂, smoothed by 0.1 eV, has peaks of 1.0 at 2.9 eV, 0.42 at 4.0 eV and 6.8 at 7.6 eV.", "The mean index rises by 0.0735 from 656 to 486 nm, for an Abbe number of 14.4, which doesn't count, since the crystal absorbs at or near those wavelengths.", "Sunlight (AM1.5G) offers 8.3 mA/cm² above the band gap of 2.34 eV, of which a film 500 nm thick on a mirror, with no reflection at its front, absorbs 6.1. With only the radiative loss of a perfect absorber with that gap, a film's efficiency would be 11.4%. That is as uncertain as the absorption near the edge.", "The shift exceeds the gap that it corrects, so the strength of the absorption near the edge is uncertain. Where that absorption is strong, the index is uncertain too, even at long wavelengths. In a magnet one shift for all transitions is crude, and those within an ion's own shell, which colour many such crystals, are missing. Local fields would lower the index and the absorption most for light polarised perpendicular to its layers. In our tests on four layered semiconductors, that index less the one within the layers was 0.2 to 0.6 too high, so a large birefringence may be half the real one, and a small one many times too small or of the wrong sign. With Pb and uranium, spin–orbit coupling could lower the edge by anything from almost nothing to about 1.2 eV, and no value from this spectrum is corrected for that. If p, d or f levels of Pb and uranium form a band edge, spin–orbit coupling mixes them, which can brighten a weak or forbidden transition, though not one that parity forbids, and can shrink the spread between polarisations. r²SCAN+rVV10 misplaces the f levels of uranium, so the transitions from or to them are unreliable.", "The remaining notes are on the crystal's structure and ground state.", "The crystal's relaxation moved far from the starting structure.", "The magnetic order is undecided, since the lowest states are too close to rank with confidence.", "The gap depends on the order: in r²SCAN+rVV10 and on the same k-points, another state, with opposed spins and no net moment, has a gap that is 0.09 eV wider."]}, "run_times": {"this_property": ["HSE06 single point with band energies, 2 runs (12 atoms, 20 k-points, bands at 6 k-points, spin-polarised): 10 to 12 min each on 16 vCPUs (Intel Xeon).", "PBEsol+U single point, 2 runs (12 atoms, 8 k-points, spin-polarised): 19 to 38 s each on 4 vCPUs (Intel Xeon).", "PBEsol+U search for the lowest filling of the orbitals (12 atoms, 8 k-points, spin-polarised, light settings): 3.9 min on 4 vCPUs (Intel Xeon).", "r²SCAN+rVV10 single point with independent-particle optics, 2 runs (12 atoms, 126 k-points, spin-polarised): 75 s (1 k-point for the optics, 32 empty bands) and 17 min (78 empty bands, k·p interpolation between the k-points) on 16 vCPUs (Intel Xeon).", "Together these used 11 vCPU-hours."]}}